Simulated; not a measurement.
{"formula": "InGaN2", "space_group": "I-42d", "property": "relaxed structure and formation energy", "method": {"name": "r²SCAN", "program": "dft", "known_error": "On compounds other than oxides and halides in our tests, it missed measured formation enthalpies by 0.06 eV per atom and volumes by 1.6% on average. Its competing phases and elements may have used one too. Put on one zero, their energies agreed within 0.13 meV per atom in nine of ten, but about one magnetic run in fifty ended in another state."}, "notes": ["A learned potential took the relaxation's first steps, and DFT finished it. No distortion of lower symmetry was looked for, except any that an order of spins or orbitals brings, so the crystal may be unstable against one.", "The hull is built from a list of measured and predicted phases of these elements, in the same method. Most of those were relaxed by a learned potential and then loosely by DFT, which in a few left the potential's cell as it was.", "The formation energy is relative to tetragonal In, α-Ga and N₂ molecules."], "structure": {"cell": {"a": 4.771, "c": 9.364}, "sites": [["In", "4a", 0, 0, 0], ["Ga", "4b", 0, 0, 0.5], ["N", "8d", 0.2863, 0.25, 0.125]], "relaxed_in": "r²SCAN", "before_relaxation": {"source": "a calculated one from the Alexandria database", "space_group": "I-42d", "cell": {"a": 4.819, "c": 9.474}, "sites": [["In", "4a", 0, 0, 0], ["Ga", "4b", 0, 0, 0.5], ["N", "8d", 0.2861, 0.25, 0.125]]}}, "values": {"formation_energy_eV_per_atom": -0.344, "energy_above_hull_meV_per_atom": 33, "cohesive_energy_eV_per_atom": 4.05, "band_gap_eV": 0.77, "gap_is_direct": true, "least_direct_gap_eV": 0.77, "density_g_per_cm3": 6.62, "volume_Å3_per_atom": 13.32, "magnetic_order": "none", "dimensions_of_bonding": 3, "is_polar": false, "nearest_neighbours_Å": {"Ga–N": 1.96, "In–N": 2.16}, "neighbours": {"In": "4 N at 2.16 Å [InN₄ tetrahedron, angles 107 to 114°]", "Ga": "4 N at 1.96 Å [GaN₄ tetrahedron]", "N": "2 Ga at 1.96 Å (117° apart) and 2 In at 2.16 Å"}, "shortest_distances_of_other_pairs_Å": {"In–In": 3.34, "In–Ga": 3.34, "Ga–Ga": 3.34}, "lowest_mixture_of_other_formulas": [{"formula": "GaN", "space_group": "P6_3mc", "share_of_atoms": 0.5, "formation_energy_eV_per_atom": -0.653, "structure_is_from": "the Materials Project"}, {"formula": "InN", "space_group": "P6_3mc", "share_of_atoms": 0.5, "formation_energy_eV_per_atom": -0.1, "structure_is_from": "the Materials Project"}], "energy_above_that_mixture_meV_per_atom": 33}, "measured": ["Measured on In0.5Ga0.5N (alloy, wurtzite, P63mc): band gap 1.75 eV (film, 295 K, optical absorption)."], "notes_on_the_results": {"notes": ["Through its 4 N, In shares corners with 4 In (In–N–In 101°) and 8 Ga. Through its 4 N, Ga shares corners with 8 In and 4 Ga (Ga–N–Ga 117°).", "Another structure of this formula, one built by analogy in space group P-4m2, lies 29 meV per atom above the crystal.", "No moments survive from a start with parallel spins.", "The band gap is direct, at Γ.", "At its size, the gap in r²SCAN is typically 20 to 40% too narrow, by our tests, and can be under half the real one."]}, "run_times": {"relaxation_and_ground_state": ["The learned potential PET-MAD, first guess at the structure, which DFT may not use (8 atoms): 8 s on 4 vCPUs (Intel Xeon).", "r²SCAN single point, 2 runs (8 atoms): 6 s (5×5×5 k-mesh, spin-polarised) and 15 s (400 k-points) on 4 vCPUs.", "r²SCAN relaxation (8 atoms, 200 k-points, 4 steps): 9 s on 4 vCPUs (Intel Xeon 6975P-C).", "r²SCAN single point with band energies, 2 runs (8 atoms, 200 k-points): 4 s (bands at 3 k-points) and 23 s (bands at 105 k-points) on 4 vCPUs (Intel Xeon).", "Together these used 4.3 vCPU-minutes."]}}